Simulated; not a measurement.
{"formula": "Rb2TiO3", "space_group": "Cmcm", "property": "spin–orbit splittings at the band edges", "method": {"name": "r²SCAN with spin–orbit coupling", "program": "dft", "known_error": "In our tests on 11 semiconductors with no atom heavier than tellurium, r²SCAN's split-off energies were typically 5% under the measured ones (in Carrier and Wei, arXiv:cond-mat/0403409), while its gaps are usually too narrow, and its spin splittings have had only one test against measurement (Sakano et al., arXiv:1205.3005)."}, "notes": ["The bands, and so the gap, were made self-consistent with spin–orbit coupling, with no atom moved.", "The crystal has an inversion, which with time reversal keeps every level twofold, so no band's spins are split.", "Coordinates of k are in the reciprocal axes of the conventional cell.", "The remaining notes are on the crystal's structure and ground state.", "In a wide-gap oxide of Ti, V, Nb, Ta, Mo or W, the gap in r²SCAN is typically 0 to 15% below the measured edge of absorption, by our tests."], "structure": {"cell": {"a": 10.479, "b": 7.288, "c": 5.482}, "sites": [["Rb", "8g", 0.1618, 0.1496, 0.25], ["Ti", "4c", 0, 0.581, 0.25], ["O", "4c", 0, 0.8234, 0.25], ["O", "8e", 0.3795, 0, 0]], "relaxed_in": "r²SCAN", "starting_structure": "a calculated one from the Open Quantum Materials Database"}, "values": {"r²SCAN_gap_without_the_coupling_eV": 4.03, "r²SCAN_gap_with_the_coupling_eV": 4.03, "valence_top_at": "near k = (0.67, 0, 0)", "conduction_bottom_at": "zone-boundary point k = (1, 0, 0)", "valence_spin_splitting_meV": 0, "valence_spin_splitting_coefficient_α_eV_Å": 0, "conduction_spin_splitting_meV": 0, "conduction_spin_splitting_coefficient_α_eV_Å": 0}, "ground_state": {"method": "r²SCAN", "program": "dft", "energy_above_hull_meV_per_atom": 0, "magnetic_order": "none"}, "notes_on_the_results": {"notes": ["Without the coupling, neither edge is a threefold level that lies clear of the other bands, so no split-off energy is given."]}, "run_times": {"this_property": ["r²SCAN+SOC single point with band energies (12 atoms, 75 k-points, with a search for the band edges over many further k-points): 13 s on 16 vCPUs (Intel Xeon)."]}}